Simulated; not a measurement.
{"formula": "Pt3Cu4Au2", "space_group": "C2/m", "property": "relaxed structure and formation energy", "method": {"name": "r²SCAN", "program": "dft", "known_error": "On alloys and other crystals with few anions or none in our tests, it missed measured formation enthalpies by 0.05 eV per atom and volumes by 1.5% on average. Its competing phases and elements may have used any of our builds. Put on one zero, their energies agreed within 0.13 meV per atom in nine of ten, but about one magnetic run in fifty ended in another state."}, "notes": ["A learned potential took the relaxation's first steps, and DFT finished it. No distortion of lower symmetry was looked for, except any that an order of spins or orbitals brings, so the crystal may be unstable against one.", "The values with spin–orbit coupling rest on a further run, with no atom moved. All the others leave it out.", "The hull is built from a list of measured and predicted phases of these elements, in the same method. Most of those were relaxed by a learned potential and then loosely by DFT, which in a few left the potential's cell as it was.", "In our tests the cohesive energies of 22 transition metals missed by 0.4 eV per atom on average, and a compound carries its elements' errors in proportion.", "The states at the Fermi level are averaged over about 0.1 eV.", "A label such as Pt1 counts that element's sites, in the structure's order.", "The formation energy is relative to fcc Pt, fcc Cu and fcc Au.", "Our list of phases has no other structure of this formula, so none was compared."], "values": {"formation_energy_eV_per_atom": -0.098, "energy_above_hull_meV_per_atom": 44, "cohesive_energy_eV_per_atom": 4.48, "band_gap_eV": 0.0, "states_at_fermi_level_per_eV_per_atom": 0.35, "unenhanced_sommerfeld_coefficient_mJ_per_K2_per_mol_of_atoms": 0.82, "density_g_per_cm3": 16.05, "volume_Å3_per_atom": 14.18, "magnetic_order": "none", "formation_energy_with_spin_orbit_eV_per_atom": -0.097, "band_gap_with_spin_orbit_eV": 0.0, "states_at_fermi_level_with_spin_orbit_per_eV_per_atom": 0.38, "dimensions_of_bonding": 3, "is_polar": false, "nearest_neighbours_Å": {"Cu–Au": 2.63, "Cu–Cu": 2.63, "Pt–Cu": 2.64}, "neighbours": {"Pt1": "8 Cu (4 at 2.67, 2 at 2.70 and 2 at 2.72 Å) and 4 Au at 2.77 Å [cuboctahedron]", "Pt2": "6 Cu at 2.64 to 2.77 Å, 3 Pt (1 at 2.65 and 2 at 2.77 Å) and 3 Au (2 at 2.78 and 1 at 2.81 Å) [cuboctahedron]", "Cu1": "3 Cu (1 at 2.63 and 2 at 2.82 Å), 6 Pt at 2.65 to 2.77 Å and 3 Au (2 at 2.71 and 1 at 2.72 Å) [cuboctahedron]", "Cu2": "4 Au (1 at 2.63, 2 at 2.66 and 1 at 2.69 Å), 4 Pt (1 at 2.64, 2 at 2.67 and 1 at 2.70 Å) and 4 Cu (2 at 2.79 and 2 at 2.82 Å) [cuboctahedron]", "Au": "7 Cu at 2.63 to 2.72 Å and 5 Pt (2 at 2.77, 2 at 2.78 and 1 at 2.81 Å) [cuboctahedron]"}, "shortest_distances_of_other_pairs_Å": {"Au–Au": 3.9}, "lowest_mixture_of_other_formulas": [{"formula": "PtCu2Au2", "space_group": "I4/mmm", "share_of_atoms": 0.556, "formation_energy_eV_per_atom": -0.108, "structure_is_from": "our own calculations"}, {"formula": "PtCu", "space_group": "R-3m", "share_of_atoms": 0.444, "formation_energy_eV_per_atom": -0.184, "structure_is_from": "the Materials Project"}], "energy_above_that_mixture_meV_per_atom": 44}, "structure": {"cell": {"a": 8.306, "b": 3.929, "c": 8.079, "beta": 104.46}, "sites": [["Pt", "2a", 0, 0, 0], ["Pt", "4i", 0.3368, 0, 0.4373], ["Cu", "4i", 0.0054, 0, 0.3385], ["Cu", "4i", 0.3351, 0, 0.1106], ["Au", "4i", 0.3308, 0, 0.7837]], "relaxed_in": "r²SCAN", "before_relaxation": {"source": "a calculated one from the Alexandria database", "space_group": "C2/m", "cell": {"a": 8.388, "b": 3.976, "c": 8.175, "beta": 104.41}, "sites": [["Pt", "2a", 0, 0, 0], ["Pt", "4i", 0.3366, 0, 0.4375], ["Cu", "4i", 0.005, 0, 0.3383], ["Cu", "4i", 0.335, 0, 0.111], ["Au", "4i", 0.3312, 0, 0.7833]]}}, "notes_on_the_results": {"notes": ["No lower state came from starting with parallel or opposed spins."]}, "run_times": {"relaxation_and_ground_state": ["The learned potential PET-MAD, first guess at the structure, which DFT may not use (9 atoms): 14 s on 4 vCPUs (AMD EPYC).", "r²SCAN single point, 5 runs (9 atoms): from 11 s (300 k-points, light settings) to 42 s (288 k-points, light settings) on 4 vCPUs, summing to 1.8 min.", "r²SCAN single point, 9 runs: from 7 s (9 atoms, 288 k-points, spin-polarised, light settings) to 19 s (18 atoms, 150 k-points, spin-polarised, light settings) on 16 vCPUs (AMD EPYC), summing to 1.9 min.", "r²SCAN relaxation, 2 runs (9 atoms, 5 steps): 9 s (300 k-points) and 18 s (768 k-points) on 16 vCPUs (AMD EPYC).", "r²SCAN single point with band energies (9 atoms, 384 k-points, bands at 432 k-points): 47 s on 16 vCPUs (Intel Xeon).", "r²SCAN single point with density of states (9 atoms, 192 k-points, 1,536-point k-mesh for the density of states): 13 s on 16 vCPUs (AMD EPYC).", "r²SCAN+SOC single point with density of states (9 atoms, 192 k-points, 1,536-point k-mesh for the density of states): 51 s on 16 vCPUs (AMD EPYC).", "Together these used 75 vCPU-minutes."]}}